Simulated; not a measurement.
{"formula": "ZrSe2S", "space_group": "P2_1/m", "property": "surface energy and band edges", "of": {"face": "(1 0 0)", "termination": "Se, with S at 0.66 Å beneath it as cut"}, "method": {"name": "r²SCAN+rVV10 on a slab, with HSE06 for the band edges that are marked so", "program": "dft", "known_error": "In our tests on ten faces, ionisation energies were on average 0.4 eV off in HSE06 and 0.8 in r²SCAN, and up to 1.1 and 1.7 too low (MgO), and seven faces' affinities 0.3 and 0.4 eV off on average, and up to 0.9 and 1.2; the surface energy is untested."}, "notes": ["The band edges are the crystal's own, and leave out the face's states in the gap.", "Layers, chains or molecules can stay where the learned potential left them, with forces under the limit, so the outer atoms' moves are unsure.", "The cut breaks 5.8 Zr–S (2.78 Å) bonds per nm², for the two new faces together.", "The slab is bare and stoichiometric. A learned potential (PET-OMat) chose its cut and starting positions, from which r²SCAN+rVV10 relaxed it, with its middle held. A reconstruction may have been missed."], "caution": "The crystal's structure or ground state is in some doubt; see the notes after the results.", "structure": {"cell": {"a": 5.288, "b": 3.709, "c": 9.36, "beta": 97.61}, "sites": [["Zr", "2e", 0.2167, 0.25, 0.3536], ["Se", "2e", 0.0512, 0.25, 0.8226], ["Se", "2e", 0.6108, 0.25, 0.8305], ["S", "2e", 0.7375, 0.25, 0.4497]], "relaxed_in": "r²SCAN+rVV10", "starting_structure": "a calculated one from the Open Quantum Materials Database", "slab": {"atoms": 32, "thickness_A": 21.0, "surface_cell": {"a": 3.71, "b": 9.36, "gamma": 90.0}}}, "values": {"surface_energy_J_per_m2": 0.36, "ionisation_energy_eV": 5.48, "electron_affinity_eV": 4.69, "ionisation_energy_hse06_eV": 5.73, "electron_affinity_hse06_eV": 4.45, "gap_at_face_eV": 0.61, "filled_surface_states_above_valence_top_eV": 0.18, "tensile_surface_stress_averaged_over_directions_N_per_m": -0.2, "outer_atoms_move_out_from_slab_middle_A": {"Se": 0.17}}, "ground_state": {"method": "r²SCAN+rVV10", "program": "dft", "energy_above_hull_meV_per_atom": 0, "magnetic_order": "none"}, "notes_on_the_results": {"notes": ["Another cut of this face gives 0.38 J/m².", "The remaining notes are on the crystal's structure and ground state.", "At its size, the gap in r²SCAN+rVV10 is typically 20 to 40% too narrow, by our tests, and can be under half the real one."]}, "run_times": {"this_property": ["The learned potential PET-OMat, first guess at the structure, which DFT may not use (8 atoms): 11 s on 4 vCPUs (Intel Xeon).", "The learned potential PET-OMat, screening and relaxations of candidate slabs, 3 runs (at most 128 atoms): from 32 s (1 face) to 4.1 min (14 faces) on 16 vCPUs (AMD EPYC), summing to 5.2 min.", "r²SCAN+rVV10 relaxation in a fixed cell (16 atoms, 20 k-points, cell with vacuum, 6 steps): 22 s on 4 vCPUs (Intel Xeon 6975P-C).", "r²SCAN+rVV10 relaxation in a fixed cell, 7 runs (cell with vacuum): from 17 s (24 atoms, 10 k-points, 5 steps) to 36 s (40 atoms, 10 k-points, 6 steps) on 16 vCPUs (AMD EPYC), summing to 2.7 min.", "r²SCAN+rVV10 single point, 11 runs: from 9 s (8 atoms, 60 k-points) to 33 s (24 atoms, 12 k-points, cell with vacuum) on 4 vCPUs, summing to 3.4 min.", "r²SCAN+rVV10 single point, 6 runs (cell with vacuum): from 10 s (24 atoms, 18 k-points) to 28 s (32 atoms, 24 k-points) on 16 vCPUs (AMD EPYC), summing to 1.9 min.", "r²SCAN+rVV10 single point with band energies, 4 runs (cell with vacuum): from 36 s (32 atoms, 24 k-points, bands at 21 k-points) to 53 s (24 atoms, 48 k-points, bands at 33 k-points) on 16 vCPUs, summing to 2.7 min.", "r²SCAN+rVV10 single point with band energies, 2 runs (8 atoms, bands at 1 k-point): 7 s (40 k-points) and 10 s (80 k-points) on 4 vCPUs (AMD EPYC).", "HSE06 single point with band energies (8 atoms, 80 k-points, bands at 3 k-points): 24 s on 16 vCPUs (Intel Xeon).", "HSE06 single point, 4 runs (cell with vacuum): from 26 s (16 atoms, 20 k-points) to 56 s (24 atoms, 10 k-points) on 16 vCPUs (AMD EPYC), summing to 3.0 min.", "Together these used 4.5 vCPU-hours.", "These runs were for 4 cuts of its faces together."]}}